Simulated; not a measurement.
{"formula": "Ba2ZnSe3", "space_group": "Pnma", "property": "lattice thermal conductivity", "of": {"temperature_K": 300}, "method": {"name": "the phonons' Boltzmann equation with three-phonon, four-phonon and isotope scattering, and wave-like tunnelling between branches, on forces from r²SCAN+rVV10", "program": "The DFT code, phono3py 4.13 and FourPhonon 1.3, with our own scripts for the force constants", "known_error": "In our test of r²SCAN near 300 K on 44 crystals that are bonded in three dimensions, it lay typically 13% above single crystals' measured values and 50% above polycrystals', and one in ten was off by a factor of 2."}, "notes": ["The crystal is taken as perfectly ordered, and any mixing of its elements on one kind of site, as in a solid solution, would usually lower the conductivity, and greatly if their masses differ widely.", "The conductivity is a mean over directions, for the perfect lattice as it is at 0 K, whether or not that survives to this temperature.", "The force constants were fitted to the forces in 58 randomly displaced supercells, with Born charges found by perturbation theory with r²SCAN.", "The strongest bonds set the cubic forces' share, which says little of a loosely held atom.", "The carriers' medians are weighted by the heat that each mode carries, and that of the free path needn't be the product of the other two. These medians follow whichever modes still carry the heat, so more scattering can raise them.", "Branches are counted from the lowest at each wavevector.", "The phonons' mesh has 273 wavevectors, and a listed mode's share of the heat is that of all its equivalent wavevectors together. The modes nearest Γ also stand for the longer waves that the mesh misses, so their shares, and those of the lowest frequencies, depend on the mesh.", "Tunnelling between branches is in the conductivity, and is left out of the shares of the heat and of the medians.", "The grains' walls are taken to scatter every phonon. The values by axis within one grain have the bulk crystal's tunnelling.", "An element's sites are numbered in the order in which the structure lists them.", "Wavevectors q are in the reciprocal axes of the conventional cell.", "The remaining notes are on the crystal's structure and ground state.", "The gap in r²SCAN+rVV10 is typically 20 to 30% too narrow, by our tests."], "values": {"conductivity_W_per_m_K": 1.5, "conductivity_by_axis_W_per_m_K": {"a": 1.2, "b": 2.1, "c": 1.2}, "isotopically_pure_conductivity_W_per_m_K": 1.5, "conductivity_in_100_nm_grains_W_per_m_K": 1.2, "conductivity_by_axis_within_one_100_nm_grain_W_per_m_K": {"a": 0.94, "b": 1.7, "c": 0.92}, "frequency_below_which_heat_is_carried_in_100_nm_grains_cm-1": {"50%": 43, "90%": 100}, "percent_of_heat_by_the_lowest_three_branches_in_100_nm_grains": 43, "lattice_thermal_diffusivity_mm2_per_s": 1.1, "isochoric_heat_capacity_MJ_per_m3_K": 1.37, "heat_carriers": {"median_free_path_nm": 22, "median_speed_km_per_s": 1.7, "median_lifetime_ps": 12, "percent_of_heat_capacity_that_carries_half_the_heat": 1.3}, "frequency_below_which_heat_is_carried_cm-1": {"50%": 37, "90%": 91}, "percent_of_heat_by_frequency_cm-1": {"0 to 20": 17, "20 to 40": 38, "40 to 60": 21, "60 to 80": 10, "80 to 100": 5, "100 to 120": 3, "over 120": 5}, "percent_of_heat_by_branch": {"1": 19, "2": 17, "3": 14, "4": 6, "5": 12, "6": 3, "7 to 72": 30}, "modes_that_carry_the_most_heat": [{"branch": 5, "at": "q = (1/7, 0, 1/3)", "equivalent_wavevectors": 4, "frequency_cm-1": 30, "speed_km_per_s": 3.5, "lifetime_ps": 22, "percent_of_heat": 2.8}, {"branch": 3, "at": "q = (0, 1/13, 0)", "equivalent_wavevectors": 2, "frequency_cm-1": 22, "speed_km_per_s": 3.6, "lifetime_ps": 36, "percent_of_heat": 2.8}, {"branch": 5, "at": "q = (1/7, 1/13, 1/3)", "equivalent_wavevectors": 8, "frequency_cm-1": 37, "speed_km_per_s": 3.3, "lifetime_ps": 13, "percent_of_heat": 2.7}, {"branch": 5, "at": "q = (0, 1/13, 1/3)", "equivalent_wavevectors": 4, "frequency_cm-1": 31, "speed_km_per_s": 3.5, "lifetime_ps": 16, "percent_of_heat": 2.2}, {"branch": 3, "at": "q = (0, 0, 1/3)", "equivalent_wavevectors": 2, "frequency_cm-1": 24, "speed_km_per_s": 3.6, "lifetime_ps": 23, "percent_of_heat": 2.1}, {"branch": 3, "at": "q = (1/7, 1/13, 0)", "equivalent_wavevectors": 4, "frequency_cm-1": 29, "speed_km_per_s": 3.5, "lifetime_ps": 14, "percent_of_heat": 1.7}, {"branch": 1, "at": "q = (1/7, 1/13, 1/3)", "equivalent_wavevectors": 8, "frequency_cm-1": 19, "speed_km_per_s": 2.0, "lifetime_ps": 22, "percent_of_heat": 1.6}, {"branch": 1, "at": "q = (1/7, 1/13, 0)", "equivalent_wavevectors": 4, "frequency_cm-1": 14, "speed_km_per_s": 1.8, "lifetime_ps": 49, "percent_of_heat": 1.5}], "heat_capacity_weighted_anharmonic_linewidth_percent_of_frequency": 1.7, "cubic_forces_at_classical_thermal_displacements_percent_of_harmonic": 21, "four_phonon_percent_of_heat_carrying_phonons_scattering": 6, "tunnelling_percent_of_conductivity": 10}, "structure": {"cell": {"a": 9.105, "b": 4.402, "c": 17.648}, "sites": [["Ba", "4c", 0.0816, 0.25, 0.2121], ["Ba", "4c", 0.2505, 0.25, 0.9562], ["Zn", "4c", 0.1372, 0.25, 0.6355], ["Se", "4c", 0.1823, 0.25, 0.7731], ["Se", "4c", 0.375, 0.25, 0.5708], ["Se", "4c", 0.4934, 0.25, 0.1017]], "relaxed_in": "r²SCAN+rVV10", "starting_structure": "a calculated one from the Materials Project"}, "ground_state": {"method": "r²SCAN+rVV10", "program": "dft", "energy_above_hull_meV_per_atom": 0, "magnetic_order": "none"}, "notes_on_the_results": {"notes": ["The conductivity would be 7% higher without four-phonon scattering, and 1% lower in the relaxation-time approximation.", "Our own correction for the longest sound waves, which phono3py's mesh samples poorly, gives 11% of the conductivity.", "Tunnelling isn't calculated again for the mean values without four-phonon scattering, with one isotope of each element and in grains, but is held at 0.15 W/(m K).", "By the fitted force constants, the lowest optical mode at Γ is 34 cm⁻¹, moving the atoms mostly along a, with 57% of its kinetic energy on Ba (50% on Ba1) and 36% on Se (27% on Se1); and the lowest mode of the waves that double the cell, at q = (0, 0, 1/2), is 20 cm⁻¹, moving the atoms mostly along b, with 48% of its kinetic energy on Ba (25% on Ba2 and 24% on Ba1), 40% on Se (14% on Se2 and 14% on Se1) and 11% on Zn. Under 40 cm⁻¹ the fit can be off by tens of cm⁻¹, and can hide a weak instability.", "A separate calculation of its harmonic spectrum, by frozen waves, found no imaginary mode at its own wavevectors."]}, "run_times": {"this_property": ["Drawing of randomly displaced supercells: 2 s on 4 vCPUs (AMD EPYC).", "r²SCAN+rVV10 single point, 62 runs: from 19 s (96 atoms, 2 k-points) to 2.5 min (120 atoms, 6 k-points) on 16 vCPUs (AMD EPYC), summing to 38 min.", "r²SCAN DFPT permittivity and Born charges with their ground state (24 atoms, 30 k-points, further k-points of its own for the field's response): 2.9 min on 16 vCPUs (AMD EPYC).", "phono3py and FourPhonon, phonon Boltzmann transport with three-phonon scattering and randomly sampled four-phonon processes, after a fit of force constants to given forces (24 atoms, 273 three-phonon q-points): 4.8 min on 16 vCPUs (Intel Xeon).", "Together these used 12 vCPU-hours."]}}